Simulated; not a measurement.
{"formula": "BaGa2Al", "space_group": "Pnma", "property": "Bader charges", "method": {"name": "r²SCAN, with Bader's analysis of the density", "program": "our DFT code", "known_error": "In our tests on over 100 crystals, our DFT code's and VASP's mean charges of an element differed by 0.01 e in the median, and by about 0.3 e at most, in perchlorates, where our DFT code's match a calculation with all the electrons."}, "notes": ["Sites are numbered by element in the order of the structure's list, and are given only where an element's atoms differ by 0.05 e or more.", "A Bader charge is not an oxidation state: in a salt it's usually smaller, and in an alloy it also counts how the atoms share the space.", "Our own script averages the atoms' charges, and gives any maximum of the density on a bond between two like atoms of a non-metal or metalloid to those atoms.", "Electrons between the atoms, as in an electride, count as an atom's unless the density has a maximum there."], "structure": {"cell": {"a": 15.354, "b": 4.39, "c": 11.814}, "sites": [["Ba", "4c", 0.0602, 0.25, 0.2491], ["Ba", "4c", 0.297, 0.25, 0.0251], ["Ga", "4c", 0.0173, 0.25, 0.5442], ["Ga", "4c", 0.1073, 0.25, 0.7276], ["Ga", "4c", 0.2752, 0.25, 0.7408], ["Ga", "4c", 0.3734, 0.25, 0.5354], ["Al", "4c", 0.0555, 0.25, 0.9441], ["Al", "4c", 0.3146, 0.25, 0.3227]], "relaxed_in": "r²SCAN", "starting_structure": "a calculated one from the Alexandria database"}, "values": {"mean_charges_e": {"Ba": 1.2, "Ga": -0.92, "Al": 0.64}, "charges_of_unlike_sites_e": {"Ga1": -0.54, "Ga2": -0.99, "Ga3": -0.83, "Ga4": -1.31, "Al1": 0.67, "Al2": 0.61}, "mean_basin_volumes_Å3": {"Ba": 27.5, "Ga": 27.2, "Al": 17.7}}, "ground_state": {"method": "r²SCAN", "program": "our DFT code", "energy_above_hull_meV_per_atom": 26, "magnetic_order": "none"}, "run_times": {"this_property": ["Our DFT code, r²SCAN single point with Bader charges (32 atoms, 144 k-points): 51 s on 16 vCPUs (Intel Xeon)."]}}